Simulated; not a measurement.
{"material": "amorphous Hf₀.₉La₀.₁O₁.₉₅ on 4H-SiC", "family": "amorphous insulators on GaN and silicon carbide", "design": {"channel": "4H-SiC", "host": "Hf", "guest": "La", "share": 0.1, "nitrogen": 0}, "what": "one periodic stack of amorphous Hf₀.₉La₀.₁O₁.₉₅ and 4H-SiC(0001), with two interfaces", "formula": "Hf32La4C120H24O82Si120", "method": "Quenched from the melt with the learned potential PET-MAD, and partly relaxed in r²SCAN with the channel's inner planes held. The barriers use this stack's line-up, HSE06 edges for the channel, and dielectric-dependent PBE0 edges for the vibrating glass. The channel is two mirrored halves, whose backs are capped with hydrogen and face each other across a gap.", "check_against_measurements": {"summary": "Barriers for holes were compared with 18 photoemission values from three groups, mostly of simple oxides on GaN. A change of insulator within one group's values was 0.63 eV off, against 1.03 eV for predicting no change, but among the metal oxides alone it was hardly better than predicting no change. Barriers for electrons failed the same check (1.6 eV off, no better than no change), and oxynitrides, the interface's own dipole and the other properties are unchecked.", "properties": {"barrier for holes": {"bar": "missed, with an error in a change of 0.63 eV, where 0.5 was allowed and predicting no change gives 1.03", "least_change_taken_as_resolved": "0.65 eV"}}, "failed": {"barrier for electrons": "an error in a change of 1.63 eV, against a bar of 0.50 and 1.60 for predicting no change"}}, "known_limit": "Against 12 measured cases on GaN and SiC, ten of this method's conduction edges were within about 0.8 eV, as often high as low. MgO's was about 3 eV too low, and that of an oxide of Al and Ti 1.5 eV too high. So a change in the barrier for electrons between insulators was no better than predicting none.", "caveats": ["By our own rule, a cell is partly crystallised if its cations' strongest Bragg peak is over half a perfect crystal's. Glassy ones have 0.15 to 0.4 of it, and some lie between.", "The hybrid's gaps of these glasses can miss those of real films by about 2 eV either way. Silica's is 9.9 eV against a measured 8.9 (Afanas'ev and Stesmans, 2000), and MgO's barriers on GaN are 2.3 eV for holes and 0.1 for electrons, against a measured 1.2 and 2.8 (Supardan and colleagues, 2019)."], "against_photoemission": "This very pair wasn't compared. In the check's HfO₂ on 4H-SiC, the insulator's conduction edge over the channel's valence edge is 0.23 eV above one group's measured value, and the barrier for holes is 0.57 eV above one group's measured value. This design may miss by another amount.", "quench_ps": 13.8, "partly_crystallised": false, "strongest_bragg_peak_of_the_cations": 0.28, "barriers_ev": {"electrons": 0.552, "holes": 2.388}, "r2scan_gap_at_one_k_point_ev": 2.902, "largest_force_left_ev_angstrom": 0.271, "structure_from_learned_potential": {"lattice_angstrom": [[9.228, 5.328, 0.0], [-9.228, 5.328, 0.0], [0.0, 0.0, 46.205]], "sites_fractional": [["Si", 0.0046, 0.5059, 0.5934], ["Si", 0.1645, 0.8332, 0.5933], ["Si", 0.0017, 0.0024, 0.593], ["Si", 0.1654, 0.3347, 0.5922], ["Si", 0.3349, 0.6716, 0.5934], ["Si", 0.3356, 0.1716, 0.5921], ["Si", 0.5048, 0.5032, 0.5927], ["Si", 0.6645, 0.833, 0.5936], ["Si", 0.5023, 0.0022, 0.5936], ["Si", 0.6685, 0.3325, 0.5922], ["Si", 0.8326, 0.6715, 0.5938], ["Si", 0.8344, 0.1699, 0.5936], ["C", 0.1681, 0.6699, 0.579], ["C", 0.3334, 0.0015, 0.5806], ["C", 0.1674, 0.1689, 0.5789], ["C", 0.3351, 0.5023, 0.5805], ["C", 0.5009, 0.8359, 0.5794], ["C", 0.5028, 0.3359, 0.5788], ["C", 0.6677, 0.6693, 0.5789], ["C", 0.8337, 0.002, 0.5806], ["C", 0.6686, 0.1671, 0.579], ["C", 0.8354, 0.5038, 0.5807], ["C", 0.0001, 0.8354, 0.5795], ["C", 0.9996, 0.3364, 0.5794], ["Si", 0.1668, 0.6672, 0.5386], ["Si", 0.3332, 0.9999, 0.539], ["Si", 0.1666, 0.1668, 0.5384], ["Si", 0.3338, 0.5006, 0.539], ["Si", 0.5001, 0.8338, 0.5388], ["Si", 0.5005, 0.3339, 0.5383], ["Si", 0.6669, 0.6671, 0.5385], ["Si", 0.8331, 0.0003, 0.5391], ["Si", 0.6671, 0.1664, 0.5385], ["Si", 0.8338, 0.501, 0.5391], ["Si", 0.9998, 0.8335, 0.5387], ["Si", 0.9995, 0.3338, 0.5386], ["C", 0.1667, 0.5, 0.5251], ["C", 0.3333, 0.8333, 0.5251], ["C", 0.1667, 1.0, 0.5251], ["C", 0.3333, 0.3333, 0.5251], ["C", 0.5, 0.6667, 0.5251], ["C", 0.5, 0.1667, 0.5251], ["C", 0.6667, 0.5, 0.5251], ["C", 0.8333, 0.8333, 0.5251], ["C", 0.6667, 1.0, 0.5251], ["C", 0.8333, 0.3333, 0.5251], ["C", 0.0, 0.6667, 0.5251], ["C", 0.0, 0.1667, 0.5251], ["Si", 0.1667, 0.5, 0.4841], ["Si", 0.3333, 0.8333, 0.4841], ["Si", 0.1667, 1.0, 0.4841], ["Si", 0.3333, 0.3333, 0.4841], ["Si", 0.5, 0.6667, 0.4841], ["Si", 0.5, 0.1667, 0.4841], ["Si", 0.6667, 0.5, 0.4841], ["Si", 0.8333, 0.8333, 0.4841], ["Si", 0.6667, 1.0, 0.4841], ["Si", 0.8333, 0.3333, 0.4841], ["Si", 0.0, 0.6667, 0.4841], ["Si", 0.0, 0.1667, 0.4841], ["C", 0.1667, 0.6667, 0.4705], ["C", 0.3333, 0.0, 0.4705], ["C", 0.1667, 0.1667, 0.4705], ["C", 0.3333, 0.5, 0.4705], ["C", 0.5, 0.8333, 0.4705], ["C", 0.5, 0.3333, 0.4705], ["C", 0.6667, 0.6667, 0.4705], ["C", 0.8333, 0.0, 0.4705], ["C", 0.6667, 0.1667, 0.4705], ["C", 0.8333, 0.5, 0.4705], ["C", 0.0, 0.8333, 0.4705], ["C", 0.0, 0.3333, 0.4705], ["Si", 0.1667, 0.6667, 0.4296], ["Si", 0.3333, 0.0, 0.4296], ["Si", 0.1667, 0.1667, 0.4296], ["Si", 0.3333, 0.5, 0.4296], ["Si", 0.5, 0.8333, 0.4296], ["Si", 0.5, 0.3333, 0.4296], ["Si", 0.6667, 0.6667, 0.4296], ["Si", 0.8333, 0.0, 0.4296], ["Si", 0.6667, 0.1667, 0.4296], ["Si", 0.8333, 0.5, 0.4296], ["Si", 0.0, 0.8333, 0.4296], ["Si", 0.0, 0.3333, 0.4296], ["C", 1.0, 0.5, 0.4161], ["C", 0.1667, 0.8333, 0.4161], ["C", 0.0, 0.0, 0.4161], ["C", 0.1667, 0.3333, 0.4161], ["C", 0.3333, 0.6667, 0.4161], ["C", 0.3333, 0.1667, 0.4161], ["C", 0.5, 0.5, 0.4161], ["C", 0.6667, 0.8333, 0.4161], ["C", 0.5, 1.0, 0.4161], ["C", 0.6667, 0.3333, 0.4161], ["C", 0.8333, 0.6667, 0.4161], ["C", 0.8333, 0.1667, 0.4161], ["Si", 1.0, 0.5, 0.3751], ["Si", 0.1667, 0.8333, 0.3751], ["Si", 0.0, 0.0, 0.3751], ["Si", 0.1667, 0.3333, 0.3751], ["Si", 0.3333, 0.6667, 0.3751], ["Si", 0.3333, 0.1667, 0.3751], ["Si", 0.5, 0.5, 0.3751], ["Si", 0.6667, 0.8333, 0.3751], ["Si", 0.5, 1.0, 0.3751], ["Si", 0.6667, 0.3333, 0.3751], ["Si", 0.8333, 0.6667, 0.3751], ["Si", 0.8333, 0.1667, 0.3751], ["C", 0.1667, 0.6667, 0.3615], ["C", 0.3333, 0.0, 0.3615], ["C", 0.1667, 0.1667, 0.3615], ["C", 0.3333, 0.5, 0.3615], ["C", 0.5, 0.8333, 0.3615], ["C", 0.5, 0.3333, 0.3615], ["C", 0.6667, 0.6667, 0.3615], ["C", 0.8333, 0.0, 0.3615], ["C", 0.6667, 0.1667, 0.3615], ["C", 0.8333, 0.5, 0.3615], ["C", 0.0, 0.8333, 0.3615], ["C", 0.0, 0.3333, 0.3615], ["H", 0.1667, 0.6667, 0.3383], ["H", 0.3333, 0.0, 0.3383], ["H", 0.1667, 0.1667, 0.3383], ["H", 0.3333, 0.5, 0.3383], ["H", 0.5, 0.8333, 0.3383], ["H", 0.5, 0.3333, 0.3383], ["H", 0.6667, 0.6667, 0.3383], ["H", 0.8333, 0.0, 0.3383], ["H", 0.6667, 0.1667, 0.3383], ["H", 0.8333, 0.5, 0.3383], ["H", 0.0, 0.8333, 0.3383], ["H", 0.0, 0.3333, 0.3383], ["Si", 0.9964, 0.4967, 0.9999], ["Si", 0.1629, 0.8305, 0.9995], ["Si", 0.0005, 0.0014, 0.999], ["Si", 0.1655, 0.3345, 0.9991], ["Si", 0.3317, 0.6668, 0.0005], ["Si", 0.3319, 0.163, 0.9988], ["Si", 0.4981, 0.4998, 0.0004], ["Si", 0.6658, 0.8321, 0.0008], ["Si", 0.4986, 0.9988, 0.9995], ["Si", 0.6661, 0.3316, 0.0006], ["Si", 0.8316, 0.6673, 0.9996], ["Si", 0.8307, 0.1647, 0.0005], ["C", 0.1639, 0.6637, 0.0132], ["C", 0.331, 0.9979, 0.0133], ["C", 0.1667, 0.1678, 0.0125], ["C", 0.3321, 0.5, 0.0134], ["C", 0.4988, 0.832, 0.0136], ["C", 0.4985, 0.3321, 0.0128], ["C", 0.6651, 0.665, 0.014], ["C", 0.8329, 0.999, 0.0133], ["C", 0.6648, 0.1657, 0.0139], ["C", 0.8323, 0.5005, 0.0132], ["C", 0.9975, 0.8334, 0.0131], ["C", 0.9989, 0.3322, 0.0136], ["Si", 0.1662, 0.6662, 0.0543], ["Si", 0.3328, 0.9998, 0.0541], ["Si", 0.1666, 0.1667, 0.0539], ["Si", 0.333, 0.4999, 0.0545], ["Si", 0.4996, 0.8331, 0.0545], ["Si", 0.4995, 0.3328, 0.0542], ["Si", 0.6665, 0.6664, 0.0547], ["Si", 0.8335, 0.9998, 0.0544], ["Si", 0.6661, 0.1664, 0.0546], ["Si", 0.8334, 0.5003, 0.0544], ["Si", 0.9996, 0.8336, 0.0541], ["Si", 0.0001, 0.3332, 0.0544], ["C", 0.1667, 0.5, 0.068], ["C", 0.3333, 0.8333, 0.068], ["C", 0.1667, 1.0, 0.068], ["C", 0.3333, 0.3333, 0.068], ["C", 0.5, 0.6667, 0.068], ["C", 0.5, 0.1667, 0.068], ["C", 0.6667, 0.5, 0.068], ["C", 0.8333, 0.8333, 0.068], ["C", 0.6667, 1.0, 0.068], ["C", 0.8333, 0.3333, 0.068], ["C", 0.0, 0.6667, 0.068], ["C", 0.0, 0.1667, 0.068], ["Si", 0.1667, 0.5, 0.109], ["Si", 0.3333, 0.8333, 0.109], ["Si", 0.1667, 1.0, 0.109], ["Si", 0.3333, 0.3333, 0.109], ["Si", 0.5, 0.6667, 0.109], ["Si", 0.5, 0.1667, 0.109], ["Si", 0.6667, 0.5, 0.109], ["Si", 0.8333, 0.8333, 0.109], ["Si", 0.6667, 1.0, 0.109], ["Si", 0.8333, 0.3333, 0.109], ["Si", 0.0, 0.6667, 0.109], ["Si", 0.0, 0.1667, 0.109], ["C", 0.1667, 0.6667, 0.1226], ["C", 0.3333, 0.0, 0.1226], ["C", 0.1667, 0.1667, 0.1226], ["C", 0.3333, 0.5, 0.1226], ["C", 0.5, 0.8333, 0.1226], ["C", 0.5, 0.3333, 0.1226], ["C", 0.6667, 0.6667, 0.1226], ["C", 0.8333, 0.0, 0.1226], ["C", 0.6667, 0.1667, 0.1226], ["C", 0.8333, 0.5, 0.1226], ["C", 0.0, 0.8333, 0.1226], ["C", 0.0, 0.3333, 0.1226], ["Si", 0.1667, 0.6667, 0.1635], ["Si", 0.3333, 0.0, 0.1635], ["Si", 0.1667, 0.1667, 0.1635], ["Si", 0.3333, 0.5, 0.1635], ["Si", 0.5, 0.8333, 0.1635], ["Si", 0.5, 0.3333, 0.1635], ["Si", 0.6667, 0.6667, 0.1635], ["Si", 0.8333, 0.0, 0.1635], ["Si", 0.6667, 0.1667, 0.1635], ["Si", 0.8333, 0.5, 0.1635], ["Si", 0.0, 0.8333, 0.1635], ["Si", 0.0, 0.3333, 0.1635], ["C", 1.0, 0.5, 0.177], ["C", 0.1667, 0.8333, 0.177], ["C", 0.0, 0.0, 0.177], ["C", 0.1667, 0.3333, 0.177], ["C", 0.3333, 0.6667, 0.177], ["C", 0.3333, 0.1667, 0.177], ["C", 0.5, 0.5, 0.177], ["C", 0.6667, 0.8333, 0.177], ["C", 0.5, 1.0, 0.177], ["C", 0.6667, 0.3333, 0.177], ["C", 0.8333, 0.6667, 0.177], ["C", 0.8333, 0.1667, 0.177], ["Si", 1.0, 0.5, 0.218], ["Si", 0.1667, 0.8333, 0.218], ["Si", 0.0, 0.0, 0.218], ["Si", 0.1667, 0.3333, 0.218], ["Si", 0.3333, 0.6667, 0.218], ["Si", 0.3333, 0.1667, 0.218], ["Si", 0.5, 0.5, 0.218], ["Si", 0.6667, 0.8333, 0.218], ["Si", 0.5, 1.0, 0.218], ["Si", 0.6667, 0.3333, 0.218], ["Si", 0.8333, 0.6667, 0.218], ["Si", 0.8333, 0.1667, 0.218], ["C", 0.1667, 0.6667, 0.2316], ["C", 0.3333, 0.0, 0.2316], ["C", 0.1667, 0.1667, 0.2316], ["C", 0.3333, 0.5, 0.2316], ["C", 0.5, 0.8333, 0.2316], ["C", 0.5, 0.3333, 0.2316], ["C", 0.6667, 0.6667, 0.2316], ["C", 0.8333, 0.0, 0.2316], ["C", 0.6667, 0.1667, 0.2316], ["C", 0.8333, 0.5, 0.2316], ["C", 0.0, 0.8333, 0.2316], ["C", 0.0, 0.3333, 0.2316], ["H", 0.1667, 0.6667, 0.2548], ["H", 0.3333, 0.0, 0.2548], ["H", 0.1667, 0.1667, 0.2548], ["H", 0.3333, 0.5, 0.2548], ["H", 0.5, 0.8333, 0.2548], ["H", 0.5, 0.3333, 0.2548], ["H", 0.6667, 0.6667, 0.2548], ["H", 0.8333, 0.0, 0.2548], ["H", 0.6667, 0.1667, 0.2548], ["H", 0.8333, 0.5, 0.2548], ["H", 0.0, 0.8333, 0.2548], ["H", 0.0, 0.3333, 0.2548], ["Hf", 0.5715, 0.1835, 0.8165], ["O", 0.3668, 0.772, 0.7487], ["O", 0.4542, 0.272, 0.8448], ["O", 0.1742, 0.5224, 0.6786], ["O", 0.4958, 0.3578, 0.9108], ["O", 0.7727, 0.2343, 0.7381], ["Hf", 0.5231, 0.337, 0.6549], ["Hf", 0.6248, 0.7958, 0.8205], ["Hf", 0.1757, 0.1743, 0.656], ["O", 0.3011, 0.3774, 0.7886], ["O", 0.879, 0.8445, 0.7672], ["O", 0.0059, 0.3998, 0.8444], ["O", 0.5143, 0.0112, 0.6286], ["O", 0.577, 0.3432, 0.7338], ["O", 0.8333, 0.3185, 0.6786], ["O", 0.0002, 0.0031, 0.9633], ["Hf", 0.9342, 0.4884, 0.8159], ["O", 0.6395, 0.1503, 0.9094], ["O", 0.655, 0.8179, 0.6285], ["O", 0.4998, 0.5055, 0.9641], ["O", 0.1482, 0.8181, 0.629], ["O", 0.0224, 0.5131, 0.629], ["O", 0.3297, 0.6825, 0.6282], ["O", 0.8183, 0.6662, 0.9636], ["O", 0.589, 0.1148, 0.855], ["O", 0.0987, 0.5087, 0.7871], ["O", 0.7837, 0.7465, 0.8292], ["O", 0.6608, 0.8786, 0.7413], ["Hf", 0.8584, 0.8558, 0.9349], ["O", 0.8206, 0.818, 0.6791], ["O", 0.3311, 0.6631, 0.9638], ["Hf", 0.6575, 0.1251, 0.6596], ["O", 0.7881, 0.9649, 0.913], ["La", 0.3456, 0.6157, 0.8687], ["O", 0.0591, 0.9317, 0.7241], ["Hf", 0.991, 0.8353, 0.6592], ["Hf", 0.6564, 0.4898, 0.9376], ["O", 0.357, 0.3431, 0.6752], ["Hf", 0.334, 0.8761, 0.7842], ["O", 0.7931, 0.4573, 0.9129], ["Hf", 0.8079, 0.2882, 0.9356], ["O", 0.8394, 0.0881, 0.8607], ["O", 0.7362, 0.4145, 0.8386], ["Hf", 0.7416, 0.4029, 0.709], ["O", 0.8375, 0.1827, 0.6298], ["Hf", 0.2784, 0.194, 0.8144], ["O", 0.081, 0.2531, 0.6831], ["O", 0.4981, 0.9936, 0.9648], ["O", 0.8252, 0.1685, 0.9655], ["Hf", 0.4152, 0.3291, 0.7545], ["O", 0.5452, 0.0469, 0.7807], ["O", 0.9636, 0.1677, 0.7603], ["Hf", 0.2774, 0.4332, 0.7031], ["Hf", 0.6653, 0.9969, 0.8856], ["Hf", 0.2106, 0.7079, 0.6586], ["O", 0.3416, 0.1935, 0.6275], ["Hf", 0.6913, 0.7081, 0.7491], ["O", 0.6649, 0.6651, 0.9179], ["Hf", 0.4883, 0.8219, 0.7091], ["O", 0.9468, 0.5088, 0.7299], ["O", 0.1815, 0.4685, 0.7384], ["O", 0.1714, 0.6524, 0.9049], ["O", 0.0735, 0.0213, 0.8024], ["O", 0.3438, 0.8397, 0.6868], ["Hf", 0.9538, 0.2009, 0.8298], ["Hf", 0.3215, 0.5668, 0.7732], ["Hf", 0.1494, 0.5041, 0.9359], ["O", 0.6421, 0.9852, 0.688], ["O", 0.9917, 0.3415, 0.9151], ["Hf", 0.6461, 0.6806, 0.659], ["O", 0.9888, 0.4827, 0.9638], ["O", 0.4798, 0.8115, 0.9083], ["O", 0.3315, 0.1608, 0.9633], ["O", 0.5626, 0.2167, 0.682], ["O", 0.04, 0.7087, 0.685], ["Hf", 0.6316, 0.5106, 0.8202], ["O", 0.3871, 0.7376, 0.8043], ["O", 0.6724, 0.5058, 0.6771], ["O", 0.1629, 0.0085, 0.6735], ["O", 0.5494, 0.8366, 0.8557], ["O", 0.5037, 0.5748, 0.8408], ["O", 0.6607, 0.3164, 0.6273], ["O", 0.0161, 0.0075, 0.6285], ["O", 0.12, 0.7963, 0.7714], ["La", 0.324, 0.9095, 0.9311], ["O", 0.1549, 0.8189, 0.9648], ["Hf", 0.7355, 0.0691, 0.7646], ["O", 0.6768, 0.3407, 0.9644], ["Hf", 0.5049, 0.688, 0.9371], ["O", 0.1717, 0.3495, 0.9634], ["O", 0.329, 0.5106, 0.9146], ["Hf", 0.0055, 0.354, 0.6567], ["O", 0.6645, 0.8211, 0.9651], ["O", 0.2342, 0.2537, 0.7295], ["O", 0.7604, 0.9941, 0.8043], ["O", 0.5792, 0.6423, 0.7867], ["O", 0.8208, 0.5802, 0.7924], ["Hf", 0.9633, 0.798, 0.8039], ["Hf", 0.5145, 0.2197, 0.8833], ["O", 0.5249, 0.5064, 0.6282], ["La", 0.9687, 0.6461, 0.8849], ["O", 0.1504, 0.2365, 0.8389], ["Hf", 0.0855, 0.0662, 0.7545], ["O", 0.4495, 0.5369, 0.7392], ["O", 0.4824, 0.6534, 0.688], ["O", 0.8317, 0.6896, 0.6291], ["O", 0.5235, 0.3312, 0.794], ["O", 0.0335, 0.6949, 0.8327], ["O", 0.7949, 0.6276, 0.7266], ["O", 0.1465, 0.3205, 0.6275], ["O", 0.8274, 0.2728, 0.7968], ["Hf", 0.9794, 0.3729, 0.7539], ["O", 0.9892, 0.8338, 0.9082], ["Hf", 0.0115, 0.7311, 0.7292], ["La", 0.2476, 0.2325, 0.9275], ["O", 0.3278, 0.0803, 0.8974], ["O", 0.3519, 0.0297, 0.8149], ["O", 0.2866, 0.1257, 0.7695]]}, "structure_after_r2scan": {"lattice_angstrom": [[9.228, 5.328, 0.0], [-9.228, 5.328, 0.0], [0.0, 0.0, 46.205]], "sites_fractional": [["Si", 0.0023, 0.5031, 0.5935], ["Si", 0.1625, 0.83, 0.5937], ["Si", 0.9994, 0.9992, 0.5928], ["Si", 0.1633, 0.3319, 0.5923], ["Si", 0.3327, 0.6698, 0.5942], ["Si", 0.3338, 0.1685, 0.5919], ["Si", 0.5025, 0.5009, 0.5929], ["Si", 0.6624, 0.8301, 0.594], ["Si", 0.5004, 1.0, 0.5939], ["Si", 0.6673, 0.3302, 0.5922], ["Si", 0.83, 0.6684, 0.5938], ["Si", 0.8315, 0.1661, 0.5935], ["C", 0.1665, 0.6673, 0.5794], ["C", 0.3315, 0.9987, 0.5808], ["C", 0.1658, 0.1665, 0.5791], ["C", 0.3331, 0.5006, 0.581], ["C", 0.499, 0.8337, 0.5799], ["C", 0.5012, 0.3339, 0.579], ["C", 0.6655, 0.6669, 0.5791], ["C", 0.8316, 0.9991, 0.5808], ["C", 0.6665, 0.1646, 0.5791], ["C", 0.8338, 0.5016, 0.5807], ["C", 0.9985, 0.8326, 0.5797], ["C", 0.9976, 0.3337, 0.5797], ["Si", 0.1667, 0.6668, 0.5387], ["Si", 0.3329, 0.9992, 0.5391], ["Si", 0.1664, 0.1665, 0.5384], ["Si", 0.3335, 0.5005, 0.5392], ["Si", 0.4998, 0.8333, 0.539], ["Si", 0.5004, 0.3336, 0.5384], ["Si", 0.6665, 0.6667, 0.5386], ["Si", 0.8326, 0.9996, 0.5391], ["Si", 0.6667, 0.1659, 0.5385], ["Si", 0.8336, 0.5006, 0.5391], ["Si", 0.9996, 0.8329, 0.5388], ["Si", 0.9991, 0.3334, 0.5387], ["C", 0.1667, 0.5, 0.5251], ["C", 0.3333, 0.8333, 0.5251], ["C", 0.1667, 1.0, 0.5251], ["C", 0.3333, 0.3333, 0.5251], ["C", 0.5, 0.6667, 0.5251], ["C", 0.5, 0.1667, 0.5251], ["C", 0.6667, 0.5, 0.5251], ["C", 0.8333, 0.8333, 0.5251], ["C", 0.6667, 1.0, 0.5251], ["C", 0.8333, 0.3333, 0.5251], ["C", 0.0, 0.6667, 0.5251], ["C", 0.0, 0.1667, 0.5251], ["Si", 0.1667, 0.5, 0.4841], ["Si", 0.3333, 0.8333, 0.4841], ["Si", 0.1667, 1.0, 0.4841], ["Si", 0.3333, 0.3333, 0.4841], ["Si", 0.5, 0.6667, 0.4841], ["Si", 0.5, 0.1667, 0.4841], ["Si", 0.6667, 0.5, 0.4841], ["Si", 0.8333, 0.8333, 0.4841], ["Si", 0.6667, 1.0, 0.4841], ["Si", 0.8333, 0.3333, 0.4841], ["Si", 0.0, 0.6667, 0.4841], ["Si", 0.0, 0.1667, 0.4841], ["C", 0.1667, 0.6667, 0.4705], ["C", 0.3333, 0.0, 0.4705], ["C", 0.1667, 0.1667, 0.4705], ["C", 0.3333, 0.5, 0.4705], ["C", 0.5, 0.8333, 0.4705], ["C", 0.5, 0.3333, 0.4705], ["C", 0.6667, 0.6667, 0.4705], ["C", 0.8333, 0.0, 0.4705], ["C", 0.6667, 0.1667, 0.4705], ["C", 0.8333, 0.5, 0.4705], ["C", 0.0, 0.8333, 0.4705], ["C", 0.0, 0.3333, 0.4705], ["Si", 0.1667, 0.6667, 0.4296], ["Si", 0.3333, 0.0, 0.4296], ["Si", 0.1667, 0.1667, 0.4296], ["Si", 0.3333, 0.5, 0.4296], ["Si", 0.5, 0.8333, 0.4296], ["Si", 0.5, 0.3333, 0.4296], ["Si", 0.6667, 0.6667, 0.4296], ["Si", 0.8333, 0.0, 0.4296], ["Si", 0.6667, 0.1667, 0.4296], ["Si", 0.8333, 0.5, 0.4296], ["Si", 0.0, 0.8333, 0.4296], ["Si", 0.0, 0.3333, 0.4296], ["C", 1.0, 0.5, 0.4161], ["C", 0.1667, 0.8333, 0.4161], ["C", 0.0, 0.0, 0.4161], ["C", 0.1667, 0.3333, 0.4161], ["C", 0.3333, 0.6667, 0.4161], ["C", 0.3333, 0.1667, 0.4161], ["C", 0.5, 0.5, 0.4161], ["C", 0.6667, 0.8333, 0.4161], ["C", 0.5, 1.0, 0.4161], ["C", 0.6667, 0.3333, 0.4161], ["C", 0.8333, 0.6667, 0.4161], ["C", 0.8333, 0.1667, 0.4161], ["Si", 1.0, 0.5, 0.3751], ["Si", 0.1667, 0.8333, 0.3751], ["Si", 0.0, 0.0, 0.3751], ["Si", 0.1667, 0.3333, 0.3751], ["Si", 0.3333, 0.6667, 0.3751], ["Si", 0.3333, 0.1667, 0.3751], ["Si", 0.5, 0.5, 0.3751], ["Si", 0.6667, 0.8333, 0.3751], ["Si", 0.5, 1.0, 0.3751], ["Si", 0.6667, 0.3333, 0.3751], ["Si", 0.8333, 0.6667, 0.3751], ["Si", 0.8333, 0.1667, 0.3751], ["C", 0.1667, 0.6667, 0.3615], ["C", 0.3333, 0.0, 0.3615], ["C", 0.1667, 0.1667, 0.3615], ["C", 0.3333, 0.5, 0.3615], ["C", 0.5, 0.8333, 0.3615], ["C", 0.5, 0.3333, 0.3615], ["C", 0.6667, 0.6667, 0.3615], ["C", 0.8333, 0.0, 0.3615], ["C", 0.6667, 0.1667, 0.3615], ["C", 0.8333, 0.5, 0.3615], ["C", 0.0, 0.8333, 0.3615], ["C", 0.0, 0.3333, 0.3615], ["H", 0.1667, 0.6667, 0.3383], ["H", 0.3333, 0.0, 0.3383], ["H", 0.1667, 0.1667, 0.3383], ["H", 0.3333, 0.5, 0.3383], ["H", 0.5, 0.8333, 0.3383], ["H", 0.5, 0.3333, 0.3383], ["H", 0.6667, 0.6667, 0.3383], ["H", 0.8333, 0.0, 0.3383], ["H", 0.6667, 0.1667, 0.3383], ["H", 0.8333, 0.5, 0.3383], ["H", 0.0, 0.8333, 0.3383], ["H", 0.0, 0.3333, 0.3383], ["Si", 0.9985, 0.4978, 0.9997], ["Si", 0.1649, 0.8319, 0.9994], ["Si", 0.0016, 0.0022, 0.9996], ["Si", 0.1671, 0.3354, 0.9986], ["Si", 0.3333, 0.6678, 0.0003], ["Si", 0.3325, 0.1637, 0.9987], ["Si", 0.4998, 0.5008, 0.0002], ["Si", 0.6669, 0.8334, 0.0008], ["Si", 0.4995, 0.9998, 0.9995], ["Si", 0.6677, 0.3328, 0.0006], ["Si", 0.8342, 0.6695, 1.0], ["Si", 0.8321, 0.1655, 0.0009], ["C", 0.1655, 0.6646, 0.013], ["C", 0.3322, 0.999, 0.0134], ["C", 0.168, 0.169, 0.0125], ["C", 0.3336, 0.5009, 0.0131], ["C", 0.4999, 0.833, 0.0135], ["C", 0.4997, 0.3329, 0.0126], ["C", 0.6665, 0.6662, 0.0139], ["C", 0.8336, 0.9997, 0.0136], ["C", 0.6658, 0.1667, 0.0139], ["C", 0.8341, 0.5016, 0.0131], ["C", 0.9999, 0.8346, 0.0133], ["C", 0.0005, 0.3331, 0.0134], ["Si", 0.1664, 0.6661, 0.0542], ["Si", 0.3329, 0.9999, 0.0541], ["Si", 0.1669, 0.1671, 0.0539], ["Si", 0.3332, 0.5, 0.0543], ["Si", 0.4997, 0.8331, 0.0544], ["Si", 0.4997, 0.3329, 0.0541], ["Si", 0.6666, 0.6665, 0.0546], ["Si", 0.8334, 0.9998, 0.0544], ["Si", 0.6661, 0.1666, 0.0545], ["Si", 0.8338, 0.5005, 0.0543], ["Si", 1.0, 0.8336, 0.0542], ["Si", 0.0005, 0.3334, 0.0543], ["C", 0.1667, 0.5, 0.068], ["C", 0.3333, 0.8333, 0.068], ["C", 0.1667, 1.0, 0.068], ["C", 0.3333, 0.3333, 0.068], ["C", 0.5, 0.6667, 0.068], ["C", 0.5, 0.1667, 0.068], ["C", 0.6667, 0.5, 0.068], ["C", 0.8333, 0.8333, 0.068], ["C", 0.6667, 1.0, 0.068], ["C", 0.8333, 0.3333, 0.068], ["C", 0.0, 0.6667, 0.068], ["C", 0.0, 0.1667, 0.068], ["Si", 0.1667, 0.5, 0.109], ["Si", 0.3333, 0.8333, 0.109], ["Si", 0.1667, 1.0, 0.109], ["Si", 0.3333, 0.3333, 0.109], ["Si", 0.5, 0.6667, 0.109], ["Si", 0.5, 0.1667, 0.109], ["Si", 0.6667, 0.5, 0.109], ["Si", 0.8333, 0.8333, 0.109], ["Si", 0.6667, 1.0, 0.109], ["Si", 0.8333, 0.3333, 0.109], ["Si", 0.0, 0.6667, 0.109], ["Si", 0.0, 0.1667, 0.109], ["C", 0.1667, 0.6667, 0.1226], ["C", 0.3333, 0.0, 0.1226], ["C", 0.1667, 0.1667, 0.1226], ["C", 0.3333, 0.5, 0.1226], ["C", 0.5, 0.8333, 0.1226], ["C", 0.5, 0.3333, 0.1226], ["C", 0.6667, 0.6667, 0.1226], ["C", 0.8333, 0.0, 0.1226], ["C", 0.6667, 0.1667, 0.1226], ["C", 0.8333, 0.5, 0.1226], ["C", 0.0, 0.8333, 0.1226], ["C", 0.0, 0.3333, 0.1226], ["Si", 0.1667, 0.6667, 0.1635], ["Si", 0.3333, 0.0, 0.1635], ["Si", 0.1667, 0.1667, 0.1635], ["Si", 0.3333, 0.5, 0.1635], ["Si", 0.5, 0.8333, 0.1635], ["Si", 0.5, 0.3333, 0.1635], ["Si", 0.6667, 0.6667, 0.1635], ["Si", 0.8333, 0.0, 0.1635], ["Si", 0.6667, 0.1667, 0.1635], ["Si", 0.8333, 0.5, 0.1635], ["Si", 0.0, 0.8333, 0.1635], ["Si", 0.0, 0.3333, 0.1635], ["C", 1.0, 0.5, 0.177], ["C", 0.1667, 0.8333, 0.177], ["C", 0.0, 0.0, 0.177], ["C", 0.1667, 0.3333, 0.177], ["C", 0.3333, 0.6667, 0.177], ["C", 0.3333, 0.1667, 0.177], ["C", 0.5, 0.5, 0.177], ["C", 0.6667, 0.8333, 0.177], ["C", 0.5, 1.0, 0.177], ["C", 0.6667, 0.3333, 0.177], ["C", 0.8333, 0.6667, 0.177], ["C", 0.8333, 0.1667, 0.177], ["Si", 1.0, 0.5, 0.218], ["Si", 0.1667, 0.8333, 0.218], ["Si", 0.0, 0.0, 0.218], ["Si", 0.1667, 0.3333, 0.218], ["Si", 0.3333, 0.6667, 0.218], ["Si", 0.3333, 0.1667, 0.218], ["Si", 0.5, 0.5, 0.218], ["Si", 0.6667, 0.8333, 0.218], ["Si", 0.5, 1.0, 0.218], ["Si", 0.6667, 0.3333, 0.218], ["Si", 0.8333, 0.6667, 0.218], ["Si", 0.8333, 0.1667, 0.218], ["C", 0.1667, 0.6667, 0.2316], ["C", 0.3333, 0.0, 0.2316], ["C", 0.1667, 0.1667, 0.2316], ["C", 0.3333, 0.5, 0.2316], ["C", 0.5, 0.8333, 0.2316], ["C", 0.5, 0.3333, 0.2316], ["C", 0.6667, 0.6667, 0.2316], ["C", 0.8333, 0.0, 0.2316], ["C", 0.6667, 0.1667, 0.2316], ["C", 0.8333, 0.5, 0.2316], ["C", 0.0, 0.8333, 0.2316], ["C", 0.0, 0.3333, 0.2316], ["H", 0.1667, 0.6667, 0.2548], ["H", 0.3333, 0.0, 0.2548], ["H", 0.1667, 0.1667, 0.2548], ["H", 0.3333, 0.5, 0.2548], ["H", 0.5, 0.8333, 0.2548], ["H", 0.5, 0.3333, 0.2548], ["H", 0.6667, 0.6667, 0.2548], ["H", 0.8333, 0.0, 0.2548], ["H", 0.6667, 0.1667, 0.2548], ["H", 0.8333, 0.5, 0.2548], ["H", 0.0, 0.8333, 0.2548], ["H", 0.0, 0.3333, 0.2548], ["Hf", 0.5787, 0.17, 0.816], ["O", 0.374, 0.7534, 0.7537], ["O", 0.4819, 0.2815, 0.8453], ["O", 0.1657, 0.5118, 0.6782], ["O", 0.5074, 0.3717, 0.9108], ["O", 0.7742, 0.2166, 0.7375], ["Hf", 0.5206, 0.3308, 0.654], ["Hf", 0.6947, 0.814, 0.8317], ["Hf", 0.1716, 0.1641, 0.6551], ["O", 0.3062, 0.3697, 0.7941], ["O", 0.9082, 0.8271, 0.7666], ["O", 0.9932, 0.332, 0.8398], ["O", 0.5109, 0.0082, 0.6292], ["O", 0.5762, 0.3283, 0.7338], ["O", 0.8308, 0.3107, 0.6794], ["O", 0.9999, 0.0031, 0.9641], ["Hf", 0.9319, 0.4541, 0.8184], ["O", 0.6516, 0.1518, 0.9099], ["O", 0.6512, 0.8137, 0.6291], ["O", 0.5049, 0.5083, 0.9638], ["O", 0.1446, 0.8121, 0.6295], ["O", 0.0177, 0.5074, 0.6294], ["O", 0.3258, 0.6806, 0.6293], ["O", 0.8242, 0.6716, 0.9639], ["O", 0.6214, 0.1286, 0.8553], ["O", 0.0814, 0.477, 0.7863], ["O", 0.8409, 0.744, 0.8387], ["O", 0.6672, 0.873, 0.7431], ["Hf", 0.8631, 0.8653, 0.935], ["O", 0.8164, 0.8122, 0.6794], ["O", 0.3346, 0.6651, 0.9634], ["Hf", 0.6533, 0.1154, 0.6604], ["O", 0.8027, 0.9863, 0.9138], ["La", 0.3563, 0.6291, 0.8659], ["O", 0.0859, 0.9392, 0.7257], ["Hf", 0.9848, 0.8261, 0.6589], ["Hf", 0.6681, 0.4987, 0.9382], ["O", 0.3527, 0.3294, 0.6755], ["Hf", 0.3327, 0.8484, 0.789], ["O", 0.7913, 0.454, 0.9117], ["Hf", 0.8168, 0.2914, 0.9364], ["O", 0.8317, 0.0036, 0.8575], ["O", 0.7697, 0.4389, 0.8469], ["Hf", 0.7383, 0.4045, 0.7078], ["O", 0.832, 0.1749, 0.63], ["Hf", 0.2933, 0.1864, 0.8177], ["O", 0.0782, 0.245, 0.6831], ["O", 0.4987, 0.9957, 0.9648], ["O", 0.828, 0.1691, 0.9659], ["Hf", 0.4275, 0.3276, 0.7569], ["O", 0.5438, 0.0136, 0.7845], ["O", 0.9696, 0.1651, 0.7622], ["Hf", 0.2656, 0.4161, 0.7014], ["Hf", 0.6691, 0.996, 0.886], ["Hf", 0.2039, 0.7008, 0.6599], ["O", 0.3389, 0.1871, 0.6275], ["Hf", 0.6958, 0.707, 0.7545], ["O", 0.6743, 0.6748, 0.9183], ["Hf", 0.4842, 0.8059, 0.7117], ["O", 0.9403, 0.5062, 0.7301], ["O", 0.1857, 0.4637, 0.7376], ["O", 0.1724, 0.6576, 0.9037], ["O", 0.0706, 0.02, 0.8055], ["O", 0.3297, 0.8133, 0.6914], ["Hf", 0.9735, 0.1419, 0.8301], ["Hf", 0.304, 0.5454, 0.7759], ["Hf", 0.1536, 0.5106, 0.9344], ["O", 0.6269, 0.9669, 0.6882], ["O", 0.9966, 0.3438, 0.9148], ["Hf", 0.6409, 0.6762, 0.6594], ["O", 0.993, 0.4844, 0.9635], ["O", 0.4951, 0.8224, 0.9076], ["O", 0.3314, 0.1608, 0.9632], ["O", 0.56, 0.2114, 0.6815], ["O", 0.0292, 0.7023, 0.6859], ["Hf", 0.6482, 0.5056, 0.8244], ["O", 0.3393, 0.6872, 0.8094], ["O", 0.6675, 0.5006, 0.6771], ["O", 0.1549, 0.0001, 0.6738], ["O", 0.5506, 0.8446, 0.8534], ["O", 0.5489, 0.5944, 0.8476], ["O", 0.6606, 0.314, 0.6274], ["O", 0.0116, 0.0013, 0.6284], ["O", 0.1311, 0.7851, 0.7725], ["La", 0.3278, 0.9168, 0.9309], ["O", 0.1596, 0.8216, 0.9647], ["Hf", 0.7383, 0.0626, 0.7662], ["O", 0.6806, 0.3444, 0.9644], ["Hf", 0.5075, 0.6885, 0.9368], ["O", 0.1755, 0.3515, 0.9629], ["O", 0.3332, 0.5166, 0.914], ["Hf", 0.9993, 0.346, 0.6558], ["O", 0.6653, 0.8234, 0.965], ["O", 0.2453, 0.2581, 0.732], ["O", 0.7867, 0.984, 0.8031], ["O", 0.6401, 0.6687, 0.7961], ["O", 0.835, 0.5685, 0.7958], ["Hf", 0.9838, 0.7776, 0.8052], ["Hf", 0.5501, 0.2434, 0.8848], ["O", 0.5204, 0.5022, 0.6287], ["La", 0.9621, 0.6572, 0.8824], ["O", 0.1677, 0.2035, 0.8471], ["Hf", 0.096, 0.0665, 0.7562], ["O", 0.4727, 0.5414, 0.7496], ["O", 0.4741, 0.6346, 0.6911], ["O", 0.8256, 0.683, 0.6293], ["O", 0.5416, 0.3308, 0.7953], ["O", 0.0623, 0.6737, 0.8317], ["O", 0.7832, 0.6212, 0.7279], ["O", 0.1429, 0.3146, 0.6277], ["O", 0.7863, 0.26, 0.7963], ["Hf", 0.9775, 0.3655, 0.7508], ["O", 0.9953, 0.8448, 0.9085], ["Hf", 0.0016, 0.7314, 0.7317], ["La", 0.2635, 0.2455, 0.9265], ["O", 0.3604, 0.098, 0.8971], ["O", 0.3536, 0.0183, 0.8171], ["O", 0.2912, 0.1264, 0.773]]}, "definitions": "The barrier for holes is the channel's valence edge less the insulator's, and that for electrons is the insulator's conduction edge less the channel's. By our own rule, the glass's valence edge passes over one filled level for every 20 anions, which in oxides usually puts it 0.2 to 0.7 eV under the highest, and with nitrogen can put it further. Its conduction edge passes over up to as many empty levels that are spread over fewer than ten atoms.", "run_times": ["r²SCAN and HSE06 on the channel's crystal (8 atoms): 8 s on 16 vCPUs (Intel Xeon).", "melt, quench and vibrations of the glass with PET-MAD, 6 runs (106 atoms): 1,339 to 1,938 s each on 4 vCPUs (AMD EPYC).", "r²SCAN relaxation of the glass in the DFT code, 6 runs (106 atoms): 173 to 441 s each on 16 vCPUs (AMD EPYC, Intel Xeon).", "levels of the glass in the DFT code, once with HSE06 and twice with dielectric-dependent PBE0, 6 runs (106 atoms): 516 to 2,639 s each on 16 vCPUs (AMD EPYC, Intel Xeon).", "melt and quench of the insulator on the channel with PET-MAD, 10 runs (286 atoms): 1,060 to 1,628 s each on 16 vCPUs (AMD EPYC, Intel Xeon).", "r²SCAN relaxation of the stack in the DFT code, 10 runs (382 atoms): 290 to 804 s each on 16 vCPUs (AMD EPYC, Intel Xeon)."]}